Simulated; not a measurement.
{"formula": "Y2NbRh5Zn2", "space_group": "P4/mbm", "property": "Bader charges", "method": {"name": "r²SCAN, with Bader's analysis of the density", "program": "our DFT code", "known_error": "In our tests on over 100 crystals, our DFT code's and VASP's mean charges of an element differed by 0.01 e in the median, and by about 0.3 e at most, in perchlorates, where our DFT code's match a calculation with all the electrons."}, "notes": ["Sites are numbered by element in the order of the structure's list, and are given only where an element's atoms differ by 0.05 e or more.", "A Bader charge is not an oxidation state: in a salt it's usually smaller, and in an alloy it also counts how the atoms share the space.", "Our own script averages the atoms' charges, and gives any maximum of the density on a bond between two like atoms of a non-metal or metalloid to those atoms.", "Electrons between the atoms, as in an electride, count as an atom's unless the density has a maximum there."], "values": {"mean_charges_e": {"Y": 1.73, "Nb": 1.32, "Rh": -0.99, "Zn": 0.09}, "charges_of_unlike_sites_e": {"Rh1": -0.94, "Rh2": -1.01}, "mean_basin_volumes_Å3": {"Y": 14.2, "Nb": 13.8, "Rh": 20.2, "Zn": 11.9}}, "structure": {"cell": {"a": 9.794, "c": 3.479}, "sites": [["Y", "4g", 0.1712, 0.6712, 0], ["Nb", "2a", 0, 0, 0], ["Rh", "2c", 0, 0.5, 0.5], ["Rh", "8j", 0.066, 0.1985, 0.5], ["Zn", "4g", 0.374, 0.874, 0]], "relaxed_in": "r²SCAN", "starting_structure": "a calculated one from the Alexandria database"}, "ground_state": {"method": "r²SCAN", "program": "our DFT code", "energy_above_hull_meV_per_atom": 37, "magnetic_order": "none"}, "run_times": {"this_property": ["Our DFT code, r²SCAN single point with Bader charges (20 atoms, 252 k-points): 21 s on 16 vCPUs (Intel Xeon)."]}}